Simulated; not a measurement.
{"formula": "ZrTa2N", "space_group": "P4/nmm", "property": "relaxed structure and formation energy", "method": {"name": "r²SCAN", "program": "dft", "known_error": "On compounds other than oxides and halides in our tests, it missed measured formation enthalpies by 0.06 eV per atom and volumes by 1.6% on average. Its competing phases and elements may have used any of our builds. Put on one zero, their energies agreed within 0.13 meV per atom in nine of ten, but about one magnetic run in fifty ended in another state."}, "notes": ["A learned potential took the relaxation's first steps, and DFT finished it. No distortion of lower symmetry was looked for, except any that an order of spins or orbitals brings, so the crystal may be unstable against one.", "The values with spin–orbit coupling rest on a further run, with no atom moved. All the others leave it out.", "The hull is built from a list of measured and predicted phases of these elements, in the same method. Most of those were relaxed by a learned potential and then loosely by DFT, which in a few left the potential's cell as it was.", "In our tests the cohesive energies of 22 transition metals missed by 0.4 eV per atom on average, and a compound carries its elements' errors in proportion.", "The states at the Fermi level are averaged over about 0.1 eV.", "A label such as Ta1 counts that element's sites, in the structure's order.", "The formation energy is relative to ω-Zr (lower in r²SCAN than its usual form), bcc Ta and N₂ molecules.", "Our list of phases has no other structure of this formula, so none was compared."], "structure": {"origin_choice": 2, "cell": {"a": 3.323, "c": 11.156}, "sites": [["Zr", "2c", 0.25, 0.25, 0.0991], ["Ta", "2c", 0.25, 0.25, 0.4263], ["Ta", "2c", 0.25, 0.25, 0.7122], ["N", "2c", 0.25, 0.25, 0.8998]], "relaxed_in": "r²SCAN", "before_relaxation": {"source": "a calculated one from the Alexandria database", "space_group": "P4/nmm", "origin_choice": 2, "cell": {"a": 3.336, "c": 11.246}, "sites": [["Zr", "2c", 0.25, 0.25, 0.0982], ["Ta", "2c", 0.25, 0.25, 0.4265], ["Ta", "2c", 0.25, 0.25, 0.712], ["N", "2c", 0.25, 0.25, 0.8987]]}}, "values": {"formation_energy_eV_per_atom": -0.945, "energy_above_hull_meV_per_atom": 36, "cohesive_energy_eV_per_atom": 7.54, "band_gap_eV": 0.0, "states_at_fermi_level_per_eV_per_atom": 0.62, "unenhanced_sommerfeld_coefficient_mJ_per_K2_per_mol_of_atoms": 1.46, "density_g_per_cm3": 12.59, "volume_Å3_per_atom": 15.4, "magnetic_order": "none", "formation_energy_with_spin_orbit_eV_per_atom": -0.948, "band_gap_with_spin_orbit_eV": 0.0, "states_at_fermi_level_with_spin_orbit_per_eV_per_atom": 0.61, "dimensions_of_bonding": 3, "is_polar": false, "nearest_neighbours_Å": {"Ta–N": 2.09, "Zr–N": 2.22, "Ta–Ta": 2.81}, "neighbours": {"Zr": "5 N (1 at 2.22 and 4 at 2.35 Å), 5 Ta (4 at 3.15 and 1 at 3.65 Å) and 8 Zr (4 at 3.23 and 4 at 3.32 Å)", "Ta1": "13 Ta at 2.81 to 3.32 Å and 1 Zr at 3.65 Å", "Ta2": "1 N at 2.09 Å, 9 Ta (4 at 2.81, 1 at 3.19 and 4 at 3.32 Å) and 4 Zr at 3.15 Å", "N": "1 Ta at 2.09 Å and 5 Zr (1 at 2.22 and 4 at 2.35 Å) [NTaZr₅ octahedron]"}, "lowest_mixture_of_other_formulas": [{"formula": "ZrN", "space_group": "P6_3/mmc", "share_of_atoms": 0.5, "formation_energy_eV_per_atom": -1.953, "structure_is_from": "our own calculations"}, {"formula": "Ta", "space_group": "P-42_1m", "share_of_atoms": 0.5, "formation_energy_eV_per_atom": -0.01, "lies_below_the_elements_reference": true, "structure_is_from": "the Materials Project"}], "energy_above_that_mixture_meV_per_atom": 36}, "notes_on_the_results": {"notes": ["Through its 5 N, Zr shares edges with 8 Zr, and corners with 4 Zr (Zr–N–Zr 179°). That count leaves out Ta.", "The ZrN in the mixture lies 16 meV per atom below a measured form, which is in space group Fm-3m (COD 1538058).", "The relaxed crystal is itself among the listed phases, one from Alexandria.", "No lower state came from starting with parallel or opposed spins."]}, "run_times": {"relaxation_and_ground_state": ["The learned potential PET-MAD, first guess at the structure, which DFT may not use (8 atoms): 11 s on 4 vCPUs (Intel Xeon).", "r²SCAN single point, 11 runs: from 5 s (8 atoms, 256 k-points, light settings) to 81 s (16 atoms, 128 k-points, spin-polarised, light settings) on 4 vCPUs, summing to 3.1 min.", "r²SCAN relaxation, 2 runs (8 atoms): 13 s (324 k-points, 6 steps) and 16 s (726 k-points, 5 steps) on 4 vCPUs.", "r²SCAN single point with band energies (8 atoms, 392 k-points, bands at 164 k-points): 17 s on 4 vCPUs (Intel Xeon Platinum 8488C).", "r²SCAN single point with density of states (8 atoms, 144 k-points, 1,152-point k-mesh for the density of states): 14 s on 4 vCPUs (Intel Xeon Platinum 8488C).", "r²SCAN+SOC single point with density of states (8 atoms, 144 k-points, 1,152-point k-mesh for the density of states): 46 s on 4 vCPUs (Intel Xeon Platinum 8488C).", "Together these used 20 vCPU-minutes."]}}